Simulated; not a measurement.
{"formula": "Ti12Nb6Ir", "space_group": "R-3", "property": "optical response and colour of a metal", "method": {"name": "r²SCAN", "program": "dft", "known_error": "In our tests on 21 metals, its reflectance near 633 nm missed the measured one by 4 percentage points in the median, but by 19 to 28 in copper, TiN and AuAl₂, and in an earlier test by 38 in VN."}, "notes": ["The spectrum is that of independent particles, without local fields or spin–orbit coupling. The free electrons' damping isn't calculated, but taken as 0.1 eV. The transitions between bands are smeared by 0.1 eV, and their lifetimes, which would smooth peaks and dips, are left out.", "A reflectance is a flat surface's at normal incidence, and the colour is that of its mirror reflection in daylight. They and ε are means over polarisations. The film is free-standing and has that mean ε, and the sunlight is AM1.5G. The sphere is far smaller than the wavelength, and a value for a range is a mean over photon energy.", "The lowest plasmon is taken as the first energy at which ε₁ rises through zero with an ε₂ under 2, or under 5 if that zero is sharp. The strongest peak of energy loss can lie far higher. Over 8 eV ε₁ often grazes zero, so the plasmon can be many eV wide, and another zero could have counted. Its energy hasn't been tested against measurement."], "values": {"unscreened_plasma_energy_of_free_electrons_eV": 1.77, "least_unscreened_plasma_energy_over_polarisations_eV": 1.52, "polarisation_of_plasmon_and_onset": "across c", "lowest_plasmon_eV": 19.4, "interband_onset_eV": null, "reflectance_percent": {"450 nm": 60, "550 nm": 62, "633 nm": 64, "650 nm": 65}, "permittivity_at_633_nm": {"ε1": -6.0, "ε2": 31}, "interband_ε2": {"0.5 eV": 104, "0.75 eV": 73, "1 eV": 62, "1.25 eV": 53, "1.5 eV": 43, "2 eV": 30, "3 eV": 18, "5 eV": 9.5}, "plasmonic_quality_−ε1/ε2_at_633_nm": 0.19, "colour_CIELAB": {"L*": 83, "a*": 0, "b*": 2, "C*": 2}, "sunlight_absorbed_by_an_opaque_piece_percent": 35, "daylight_through_a_10_nm_film_percent": 15, "width_of_hyperbolic_range_eV": 0.0, "absorption_of_a_small_sphere_in_water_um2_per_um3": {"400 to 700 nm": 11, "700 to 1350 nm": 3.1}, "mean_interband_ε2_from_800_to_2500_nm": 63}, "structure": {"cell": {"a": 9.754, "c": 12.163}, "sites": [["Ti", "18f", 0.0317, 0.1816, 0.8042], ["Ti", "18f", 0.0591, 0.8505, 0.4159], ["Nb", "18f", 0.0277, 0.4289, 0.702], ["Ir", "3a", 0, 0, 0]], "relaxed_in": "r²SCAN", "starting_structure": "a calculated one from the Alexandria database"}, "ground_state": {"method": "r²SCAN", "program": "dft", "energy_above_hull_meV_per_atom": 107, "magnetic_order": "none"}, "notes_on_the_results": {"notes": ["The free electrons' plasma energy is 1.77 eV (1.9 across c and 1.5 along c). The plasmon is given for light polarised across c, where the crystal conducts best. With the transitions between bands, the lowest plasmon lies at 19.40 eV, where that polarisation's ε₁ rises through zero and ε₂, with the free electrons' part, is 0.47.", "For light polarised across c, the ε₂ of the transitions between bands is already over 1 at 0.3 eV, the lowest energy that is looked at, so no onset is given. A clear window, in which it stays under 1 just above the plasmon, is looked for only where the plasmon lies under 5 eV.", "The absorption of a small sphere of it in water has no strong, clear peak between 0.5 and 5 eV, but rises to 50 μm² per μm³ by 5 eV. The sphere's plasmon needs ε₁ near −3.5 and a small ε₂."]}, "run_times": {"this_property": ["r²SCAN single point with independent-particle optics (19 atoms, 196 k-points, 98-point k-mesh for the optics, 315 bands, k·p interpolation between the k-points): 2.0 min on 16 vCPUs (Intel Xeon)."]}}